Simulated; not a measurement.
{"material": "amorphous SiO₂/largely crystalline HfO₂ with an oxide layer of 75% Ta and 25% Dy", "family": "dipole layers between amorphous silica and largely crystalline hafnia", "design": {"dopant": "Dy", "codopant": "Ta", "share": 75}, "added_cations_1e14_per_cm2": {"Dy": 1.81, "Ta": 5.44}, "method": "Learned potentials made this structure. NEP89 quenched the two films, and PET-MAD relaxed them, and then, with every mass set to 25 u, melted the middle of the stack at 5000 K, held it at 3200 K for 4.5 ps, cooled it to 1400 K in 9 ps and then to 100 K, and relaxed it. r²SCAN in our DFT code at 500 eV (PAW, Γ point, dipole correction) then relaxed it for up to 12 steps, towards 0.12 eV/Å. Atoms tagged 0 stayed where the potentials put them, and those tagged 2 moved as one body. The undoped stacks' and crystalline oxides' values were calculated beforehand in our DFT code, with the same PAW files. A threshold shift is the vacuum step of a blank, which is the same stack with a layer of HfO₂, less this stack's. The learned potential is poor for open 4f shells, so it melted Y in place of Dy, and only the DFT relaxation tells the two apart. There Dy is trivalent, with its 4f electrons held in the core, so their levels are left out of the gap.", "check_against_measurements": "This method missed its check: for six elements, differences between mean shifts were 0.32 V off, where 0.25 was allowed and predicting no change gives 0.44. That supports a large change's direction, and not its size. The other quantities are unchecked. Measured with Dy alone, in other stacks: about −0.25 V from a 1 nm cap, of which an unknown share reached the interface (Van Elshocht et al., Journal of Vacuum Science and Technology B 27, 209, 2009).", "limits": "There is no silicon channel, gate metal or fixed charge, and the layer was put at the interface by hand. The potentials have no explicit long-range electrostatics. PET-MAD's energies favour large dipoles more than r²SCAN's do, so it probably exaggerates differences between layers. The slab's free faces can set its gap. The melt's height is fixed by an assumed volume for each oxide, which the added thickness mostly repeats.", "note": "This is one small glass. Its step scatters from glass to glass by 0.6 to 1.2 V, depending on the layer, so only the mean of many is a prediction. A state's shares are as our DFT code divides it among the atoms, and another division would give other shares.", "caution": "Some of these results are doubtful; see the notes after them.", "zero_of_the_shifts": "The blank only adds HfO₂ to HfO₂, which should shift nothing, yet its vacuum step lies 0.26 ± 0.05 V from that of the stack with no layer, for an unknown cause. So the zero of these shifts is unsure by about that much, and those from the blank were mostly more negative than the measured ones. This layer's mean shift is negative from the blank and positive from the stack with no layer, so the calculation doesn't show which way it moves a threshold.", "threshold_shift_of_all_cells_V": {"mean": -0.129, "standard_error": 0.079, "cells": 127, "mean_from_the_stack_with_no_layer": 0.136}, "r2SCAN": {"vacuum_step_hafnia_less_silica_eV": -1.572, "slab_gap_eV": 3.964, "highest_filled_state_shares": {"Si": 0.0, "O": 0.93, "Hf": 0.06, "Ta": 0.01, "Dy": 0.0}, "lowest_empty_state_shares": {"Si": 0.0, "O": 0.34, "Hf": 0.07, "Ta": 0.58, "Dy": 0.0}, "threshold_shift_V": -0.403, "largest_force_left_eV_per_angstrom": 0.109, "dopants": {"Dy": {"effective_coordination_number": 5.57, "oxygen_bond_angstrom": 2.262, "share_of_its_oxygens_on_Si": 0.08, "share_of_its_oxygens_on_Hf": 0.92}, "Ta": {"effective_coordination_number": 4.77, "oxygen_bond_angstrom": 1.922, "share_of_its_oxygens_on_Si": 0.22, "share_of_its_oxygens_on_Hf": 0.63}}, "Si_O_Si_bridges": 43, "oxygens_on_one_Si": 10, "O_O_bonds": 0}, "structure_from_the_learned_potentials": {"cell_angstrom": [10.5, 10.5, 30.0], "elements": "Si Si O O O Si O Si Si O O Si O O Si O O O O O O Si O O Si Si Si Si O O O Si O O O O Si O Si O O O O O Si O O O Si O O Si O Si O O Si O O O Si O Si O O O O O Si O Si O O O O Hf O Hf O Hf O O Hf O Hf Hf O O Hf O O O Hf O Hf O Hf O O O Hf O Hf O Hf Hf O Hf O O O O O O O O O O O O Hf O O O O Hf Hf O O Hf O O O Hf Hf Hf O Hf O O Hf O O O Ta O O O Ta O O O O O O O Ta O O Ta O O Dy Ta O Ta Dy O O O", "tags": "01101100010001111011011010111101100111011111110010010011101000001100010021211111222212222112121221111122111221211121212122121212122221222111221111111111111111111111111111", "positions_angstrom": [[5.265, 9.789, 6.402], [7.593, 5.742, 9.485], [2.747, 8.342, 12.535], [4.364, 3.748, 6.807], [8.596, 5.065, 10.571], [1.14, 5.598, 12.327], [2.082, 4.79, 7.457], [4.171, 7.804, 8.415], [0.012, 1.104, 7.129], [4.494, 9.972, 11.607], [4.382, 6.175, 8.134], [0.307, 8.926, 6.137], [2.952, 1.602, 7.612], [0.004, 3.25, 14.745], [10.22, 8.289, 11.32], [8.107, 0.087, 10.41], [4.862, 4.259, 10.751], [5.263, 8.869, 7.779], [9.412, 2.496, 10.638], [0.806, 9.484, 11.375], [6.665, 4.502, 8.927], [3.999, 8.422, 11.512], [1.782, 2.935, 9.348], [0.81, 10.486, 6.24], [1.668, 9.532, 12.748], [8.231, 9.89, 6.374], [1.088, 9.62, 15.684], [6.505, 7.288, 12.009], [0.989, 5.465, 13.957], [2.381, 0.472, 12.784], [0.596, 0.721, 8.627], [7.998, 9.885, 11.925], [8.932, 2.298, 17.269], [3.448, 6.298, 5.766], [4.139, 8.991, 5.476], [9.145, 8.841, 12.387], [3.51, 0.757, 11.634], [6.859, 2.549, 10.814], [2.056, 1.378, 8.945], [4.902, 7.267, 12.152], [9.479, 8.121, 9.924], [0.943, 9.174, 14.139], [6.842, 6.805, 10.485], [9.664, 4.641, 17.074], [9.844, 4.059, 10.433], [2.714, 5.427, 11.97], [1.498, 8.148, 5.346], [10.365, 4.466, 8.933], [8.128, 1.605, 11.07], [6.758, 9.815, 5.715], [2.825, 8.132, 7.557], [5.89, 3.411, 9.846], [8.307, 6.558, 8.226], [2.994, 7.885, 5.949], [3.831, 8.07, 9.951], [2.827, 0.694, 10.156], [1.469, 4.012, 14.601], [8.932, 0.849, 6.766], [0.414, 6.931, 11.806], [9.318, 9.075, 5.448], [3.603, 5.219, 7.027], [0.397, 2.699, 7.018], [4.455, 2.186, 7.413], [5.073, 0.924, 6.576], [4.212, 2.136, 11.986], [0.381, 4.356, 11.619], [5.297, 2.321, 8.812], [10.45, 8.149, 7.555], [1.056, 3.74, 8.127], [6.751, 8.899, 12.114], [9.045, 8.014, 8.385], [8.076, 9.159, 7.807], [2.12, 5.693, 24.594], [4.077, 2.284, 19.458], [9.116, 5.693, 24.591], [3.53, 5.573, 16.762], [6.976, 6.461, 13.307], [5.304, 8.581, 19.043], [3.542, 9.692, 18.963], [8.974, 3.547, 19.11], [9.109, 2.883, 24.65], [2.115, 0.442, 24.6], [0.367, 1.734, 24.228], [0.371, 0.481, 22.645], [5.682, 3.514, 18.651], [9.123, 9.572, 23.131], [9.121, 0.444, 24.602], [0.366, 3.207, 22.842], [3.868, 6.982, 24.226], [7.574, 2.172, 14.994], [5.562, 10.063, 20.609], [5.618, 8.132, 24.654], [7.295, 6.188, 20.412], [5.614, 0.442, 24.587], [2.022, 8.389, 18.265], [7.376, 0.475, 22.644], [2.119, 4.32, 23.123], [5.417, 4.784, 16.749], [9.047, 6.957, 20.857], [2.22, 4.553, 21.031], [3.789, 5.817, 20.527], [7.393, 4.892, 18.833], [9.113, 4.318, 23.125], [7.354, 5.729, 22.644], [7.91, 8.583, 17.081], [3.673, 0.524, 20.484], [0.561, 0.622, 15.877], [5.611, 4.322, 23.127], [2.12, 2.885, 24.651], [9.242, 9.826, 21.084], [2.118, 8.135, 24.652], [4.051, 7.435, 17.862], [1.934, 1.825, 20.688], [9.092, 4.448, 20.933], [7.372, 8.453, 22.842], [6.486, 7.455, 15.853], [5.613, 5.69, 24.605], [9.716, 1.661, 19.691], [3.856, 0.473, 22.639], [0.225, 8.783, 16.805], [5.619, 9.564, 23.123], [5.611, 2.883, 24.651], [2.151, 9.786, 21.105], [3.869, 8.449, 22.834], [7.189, 2.507, 19.589], [3.863, 1.733, 24.22], [0.244, 5.993, 20.526], [3.865, 3.197, 22.826], [2.214, 4.266, 16.002], [7.367, 6.982, 24.228], [0.371, 8.453, 22.832], [0.372, 5.73, 22.639], [7.361, 3.203, 22.832], [0.413, 0.308, 20.637], [0.371, 6.986, 24.222], [2.12, 9.571, 23.125], [3.872, 5.726, 22.643], [10.173, 0.66, 17.649], [1.774, 6.721, 16.919], [10.279, 7.002, 18.678], [7.364, 1.736, 24.222], [9.123, 8.133, 24.654], [3.544, 4.648, 18.725], [8.058, 10.15, 15.828], [8.874, 3.355, 15.656], [5.905, 2.04, 17.287], [8.575, 10.093, 18.353], [0.505, 4.348, 19.257], [10.371, 6.402, 16.973], [5.286, 0.141, 14.915], [8.066, 0.9, 12.591], [1.336, 2.146, 18.083], [5.495, 4.62, 20.737], [5.98, 9.616, 17.34], [2.582, 9.322, 16.302], [7.75, 4.791, 15.259], [6.142, 5.792, 14.962], [8.983, 7.166, 16.079], [7.163, 7.72, 18.856], [6.583, 0.836, 15.978], [0.89, 10.016, 18.858], [5.325, 7.191, 20.54], [7.645, 0.474, 20.204], [2.142, 3.171, 19.34], [4.241, 6.53, 15.142], [3.933, 3.998, 12.432], [4.607, 8.701, 15.713], [2.479, 3.327, 13.563], [2.106, 7.036, 19.942], [5.149, 4.505, 13.712]]}, "structure_after_r2SCAN": {"cell_angstrom": [10.5, 10.5, 30.0], "elements": "Si Si O O O Si O Si Si O O Si O O Si O O O O O O Si O O Si Si Si Si O O O Si O O O O Si O Si O O O O O Si O O O Si O O Si O Si O O Si O O O Si O Si O O O O O Si O Si O O O O Hf O Hf O Hf O O Hf O Hf Hf O O Hf O O O Hf O Hf O Hf O O O Hf O Hf O Hf Hf O Hf O O O O O O O O O O O O Hf O O O O Hf Hf O O Hf O O O Hf Hf Hf O Hf O O Hf O O O Ta O O O Ta O O O O O O O Ta O O Ta O O Dy Ta O Ta Dy O O O", "tags": "01101100010001111011011010111101100111011111110010010011101000001100010021211111222212222112121221111122111221211121212122121212122221222111221111111111111111111111111111", "positions_angstrom": [[5.265, 9.789, 6.402], [7.592, 5.741, 9.471], [2.79, 8.378, 12.539], [4.364, 3.748, 6.807], [8.59, 5.073, 10.567], [1.159, 5.62, 12.29], [2.082, 4.79, 7.457], [4.171, 7.804, 8.415], [0.012, 1.104, 7.129], [4.538, 9.986, 11.58], [4.382, 6.175, 8.134], [0.307, 8.926, 6.137], [2.952, 1.602, 7.612], [0.011, 3.281, 14.659], [10.256, 8.311, 11.283], [8.133, 0.114, 10.372], [4.846, 4.269, 10.716], [5.263, 8.869, 7.779], [9.419, 2.514, 10.623], [0.87, 9.48, 11.289], [6.665, 4.502, 8.927], [4.028, 8.441, 11.498], [1.782, 2.934, 9.347], [0.81, 10.486, 6.24], [1.693, 9.561, 12.683], [8.231, 9.89, 6.374], [1.065, 9.692, 15.575], [6.539, 7.311, 11.961], [1.005, 5.505, 13.918], [2.41, 0.493, 12.738], [0.596, 0.721, 8.627], [8.044, 9.909, 11.886], [8.893, 2.386, 17.156], [3.448, 6.298, 5.766], [4.139, 8.991, 5.476], [9.213, 8.898, 12.361], [3.556, 0.773, 11.61], [6.859, 2.56, 10.807], [2.056, 1.378, 8.945], [4.94, 7.297, 12.14], [9.462, 8.13, 9.922], [0.915, 9.22, 14.044], [6.833, 6.82, 10.437], [9.707, 4.718, 16.935], [9.842, 4.075, 10.429], [2.729, 5.449, 11.93], [1.498, 8.148, 5.346], [10.365, 4.466, 8.933], [8.136, 1.626, 11.048], [6.758, 9.815, 5.715], [2.825, 8.132, 7.557], [5.889, 3.414, 9.837], [8.307, 6.558, 8.226], [2.994, 7.885, 5.949], [3.824, 8.073, 9.947], [2.864, 0.712, 10.14], [1.467, 4.041, 14.555], [8.932, 0.849, 6.766], [0.449, 6.954, 11.761], [9.318, 9.075, 5.448], [3.603, 5.219, 7.027], [0.397, 2.699, 7.018], [4.455, 2.186, 7.413], [5.073, 0.924, 6.576], [4.254, 2.146, 11.982], [0.383, 4.376, 11.61], [5.297, 2.321, 8.812], [10.45, 8.149, 7.555], [1.056, 3.74, 8.127], [6.808, 8.911, 12.066], [9.045, 8.014, 8.385], [8.076, 9.159, 7.807], [2.132, 5.806, 24.455], [4.085, 2.383, 19.311], [9.127, 5.805, 24.451], [3.52, 5.68, 16.65], [7.032, 6.471, 13.238], [5.299, 8.688, 18.906], [3.537, 9.802, 18.831], [8.974, 3.646, 18.982], [9.12, 2.996, 24.511], [2.126, 0.555, 24.461], [0.378, 1.847, 24.089], [0.382, 0.593, 22.505], [5.692, 3.604, 18.512], [9.134, 9.684, 22.991], [9.132, 0.556, 24.463], [0.377, 3.32, 22.703], [3.879, 7.095, 24.087], [7.565, 2.255, 14.854], [5.563, 10.164, 20.475], [5.629, 8.245, 24.514], [7.29, 6.289, 20.262], [5.625, 0.555, 24.447], [2.021, 8.495, 18.148], [7.387, 0.588, 22.505], [2.13, 4.433, 22.984], [5.414, 4.897, 16.661], [9.039, 7.047, 20.714], [2.237, 4.639, 20.897], [3.794, 5.91, 20.401], [7.409, 4.994, 18.689], [9.124, 4.43, 22.985], [7.365, 5.842, 22.505], [7.895, 8.67, 16.931], [3.686, 0.635, 20.346], [0.539, 0.693, 15.762], [5.622, 4.435, 22.988], [2.132, 2.997, 24.512], [9.261, 9.94, 20.946], [2.129, 8.247, 24.513], [4.051, 7.554, 17.71], [1.946, 1.937, 20.551], [9.108, 4.55, 20.797], [7.384, 8.566, 22.702], [6.462, 7.568, 15.728], [5.624, 5.803, 24.466], [9.7, 1.757, 19.559], [3.867, 0.586, 22.5], [0.198, 8.842, 16.679], [5.63, 9.677, 22.984], [5.622, 2.995, 24.512], [2.158, 9.904, 20.964], [3.88, 8.562, 22.694], [7.196, 2.615, 19.464], [3.874, 1.846, 24.081], [0.239, 6.092, 20.389], [3.876, 3.31, 22.686], [2.209, 4.327, 15.953], [7.378, 7.095, 24.089], [0.382, 8.566, 22.692], [0.384, 5.843, 22.5], [7.372, 3.315, 22.692], [0.425, 0.426, 20.498], [0.382, 7.099, 24.083], [2.131, 9.683, 22.986], [3.883, 5.839, 22.503], [10.15, 0.759, 17.524], [1.781, 6.832, 16.798], [10.271, 7.064, 18.538], [7.375, 1.849, 24.083], [9.134, 8.245, 24.515], [3.544, 4.756, 18.605], [8.042, 10.224, 15.676], [8.864, 3.425, 15.544], [5.922, 2.144, 17.152], [8.544, 10.205, 18.205], [0.515, 4.445, 19.139], [10.374, 6.496, 16.824], [5.266, 0.236, 14.785], [8.092, 0.916, 12.561], [1.325, 2.237, 17.957], [5.508, 4.724, 20.607], [5.961, 9.717, 17.2], [2.557, 9.419, 16.194], [7.732, 4.865, 15.219], [6.143, 5.872, 14.885], [8.958, 7.231, 15.953], [7.157, 7.824, 18.721], [6.569, 0.919, 15.84], [0.863, 10.106, 18.722], [5.314, 7.291, 20.394], [7.65, 0.57, 20.069], [2.146, 3.272, 19.197], [4.236, 6.613, 15.035], [3.944, 4.015, 12.406], [4.577, 8.799, 15.588], [2.484, 3.348, 13.53], [2.115, 7.132, 19.814], [5.159, 4.554, 13.674]]}, "notes_on_the_results": {"known_limit": "Where our DFT code holds a lanthanide's 4f shell in the core, it uses pslibrary's PAW files with an added f projector. That projector was set by agreement with VASP, so a repeat in VASP isn't wholly independent. "}, "run_times": ["melt and quench of 2 cells with the learned potential PET-MAD, 64 runs (170 atoms): 2,599 to 6,915 s each on 4 vCPUs (AMD EPYC, Intel Xeon).", "r²SCAN relaxation in our DFT code, 128 runs (170 atoms): 125 to 1,267 s each on 16 vCPUs (AMD EPYC, Intel Xeon).", "HSE06 single point in our DFT code, 4 runs (170 atoms): 543 to 1,200 s each on 16 vCPUs (AMD EPYC, Intel Xeon)."]}